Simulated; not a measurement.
{"formula": "YN", "space_group": "Fm-3m", "property": "point defect", "of": {"defect": "Zr on Y's site"}, "method": {"name": "r²SCAN supercell at one k-point, searched from several starting structures in PBEsol, corrected for its size, and set against HSE06's band edges", "program": "VASP 6.6.1, with our DFT code for the band edges and the permittivity, and pydefect 0.10.1 for the correction", "known_error": "Twenty donors' levels were 0.15 eV from measured ones on average, but the seven deeper than 0.1 eV were 0.4 off and the worst 1.4; formation energies were 0.5 eV off for Schottky and Frenkel pairs, nearly all in halides, and a like calculation of neutral oxygen vacancies was 0.8 eV off."}, "notes": ["Charges from +1 to −1 were calculated, in a supercell of 54 atoms whose images lie 10.4 Å apart. There, at one mean-value k-point, away from Γ, VASP relaxed seven defect structures with PBEsol, and then, with r²SCAN, the best at each charge that the defect held. A relaxation stops, often at its first step in the second functional, once it is predicted to gain under 4 meV more in the first or 8 meV in the second, and that gain is counted. One that runs out of steps may have up to 50 meV left. The size correction (after Kumagai and Oba) uses a static permittivity of 79.", "N₂ is taken as no richer than at 1000 K and 1 bar, and all else is at 0 K.", "Only the nearest neighbours are listed, so longer bonds may be left out."], "caution": "Some of these results are doubtful; see the notes after them.", "structure": {"cell": {"a": 4.896}, "sites": [["Y", "4a", 0, 0, 0], ["N", "4b", 0.5, 0.5, 0.5]], "relaxed_in": "r²SCAN", "starting_structure": "a measured one from the Crystallography Open Database"}, "values": {"host_band_gap_eV": 1.1, "stable_charges": [1, 0], "further_charges_may_be_stable": true, "transition_levels": [{"charges": "+1/0", "above_valence_band_eV": 1.1, "below_conduction_band_eV": 0.0, "kind": "shallow donor"}], "formation_energy_with_fermi_level_at_valence_band_top_eV": {"+1": -1.44, "0": -0.34}, "formation_energy_with_fermi_level_in_mid_gap_eV": -0.89, "growth_for_these_energies": {"favours_the_defect": "most", "chemical_potentials_from_elements_at_0_K_eV": {"Zr": -0.2, "Y": 0.0}, "in_equilibrium_with": ["solid Y₅ZrN₆ from Alexandria"]}}, "ground_state": {"method": "r²SCAN", "program": "our DFT code", "energy_above_hull_meV_per_atom": 0, "magnetic_order": "none"}, "notes_on_the_results": {"notes": ["Its formation energy is below zero at every Fermi level, so either the crystal takes up this defect in bulk, or a competing phase that would limit it isn't listed.", "Aligned by the mean electrostatic potential, HSE06's valence-band top lies 0.49 eV below r²SCAN's, and its conduction-band bottom 0.02 eV above r²SCAN's, whose gap is 0.59 eV with the supercell's settings. Unless it is said below, a deep level stays put while those edges move, so its depth changes by that edge's shift.", "The level (+1/0) is shallow: no deeper state of its electron was found by a search that began in PBEsol, and a hydrogen-like model with a calculated band mass of 0.23 free-electron masses binds it by under 0.01 eV.", "At a charge of +1, it has 6 N at 2.31 to 2.34 Å, where Y had 6 N at 2.45 Å.", "Where Zr has a partly filled d or f shell, its levels are less sure, since r²SCAN misplaces such a shell. At a charge of −1 the extra electrons spread widely from each of the search's usual starting structures that settled in PBEsol, whose conduction band lies too low. So three distorted starting structures were relaxed again at a k-point where that band lies 0.46 eV higher. None gave a settled structure with those electrons localised in the gap. A DX centre isn't ruled out.", "The remaining notes are on the crystal's structure and ground state.", "At its size, the gap in r²SCAN is typically 20 to 40% too narrow, by our tests, and can be under half the real one."]}, "run_times": {"this_property": ["Our DFT code, r²SCAN single point (2 atoms, 7×7×7 k-mesh): 4 s on 4 vCPUs (AMD EPYC).", "Our DFT code, HSE06 single point (2 atoms, 8×8×8 k-mesh): 4 s on 16 vCPUs (AMD EPYC).", "Our DFT code, r²SCAN single point with band energies (2 atoms, 9×9×9 k-mesh, bands at 4 k-points): 7 s on 4 vCPUs (Intel Xeon).", "Our DFT code, r²SCAN DFPT Γ-point phonons, permittivity and Born charges with their ground state (2 atoms, 9×9×9 k-mesh, 15×15×15 k-mesh for the density and further k-points of its own for the field's response): 22 s on 4 vCPUs (Intel Xeon).", "pydefect, finite-size charge corrections, 6 runs: 2 to 3 s each on 4 vCPUs (AMD EPYC), summing to 15 s.", "Its runs, timed or not, include those on the perfect crystal, and any on an element, but not those behind its hull of competing phases."]}}